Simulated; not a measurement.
{"material": "amorphous SiO₂/largely crystalline HfO₂ with an oxide layer of 75% Ba and 25% Eu", "family": "dipole layers between amorphous silica and largely crystalline hafnia", "design": {"dopant": "Eu", "codopant": "Ba", "share": 75}, "added_cations_1e14_per_cm2": {"Ba": 5.44, "Eu": 1.81}, "method": "Learned potentials made this structure. NEP89 quenched the two films, and PET-MAD relaxed them, and then, with every mass set to 25 u, melted the middle of the stack at 5000 K, held it at 3200 K for 4.5 ps, cooled it to 1400 K in 9 ps and then to 100 K, and relaxed it. r²SCAN in VASP at 420 eV (PAW, Γ point, dipole correction) then relaxed it for up to 12 steps, towards 0.12 eV/Å. Atoms tagged 0 stayed where the potentials put them, and those tagged 2 moved as one body. A threshold shift is the vacuum step of a blank, which is the same stack with a layer of HfO₂, less this stack's. The learned potential is poor for open 4f shells, so it melted Y in place of Eu, and only the DFT relaxation tells the two apart. There Eu is trivalent, with its 4f electrons held in the core, so their levels are left out of the gap. Our DFT code has no PAW file of Eu, Gd or Yb with 4f in the core, so VASP calculated these cells. The undoped ones are our DFT code's.", "check_against_measurements": "This method missed its check: for six elements, differences between mean shifts were 0.32 V off, where 0.25 was allowed and predicting no change gives 0.44. That supports a large change's direction, and not its size. The other quantities are unchecked. No measured shift was compared for Ba. No measured shift was compared for Eu.", "limits": "There is no silicon channel, gate metal or fixed charge, and the layer was put at the interface by hand. The potentials have no explicit long-range electrostatics. PET-MAD's energies favour large dipoles more than r²SCAN's do, so it probably exaggerates differences between layers. The slab's free faces can set its gap. The melt's height is fixed by an assumed volume for each oxide, which the added thickness mostly repeats.", "note": "This is one small glass. Its step scatters from glass to glass by 0.6 to 1.2 V, depending on the layer, so only the mean of many is a prediction. A state's shares are of its weight inside VASP's PAW spheres, and another division would give other shares.", "zero_of_the_shifts": "The blank only adds HfO₂ to HfO₂, which should shift nothing, yet its vacuum step lies 0.26 ± 0.05 V from that of the stack with no layer, for an unknown cause. So the zero of these shifts is unsure by about that much, and those from the blank were mostly more negative than the measured ones.", "threshold_shift_of_all_cells_V": {"mean": -1.198, "standard_error": 0.086, "cells": 127, "mean_from_the_stack_with_no_layer": -0.934}, "r2SCAN": {"vacuum_step_hafnia_less_silica_eV": -0.263, "slab_gap_eV": 4.04, "highest_filled_state_shares": {"O": 0.91, "Si": 0.0, "Hf": 0.05, "Ba": 0.01, "Eu": 0.03}, "lowest_empty_state_shares": {"O": 0.44, "Si": 0.1, "Hf": 0.17, "Ba": 0.2, "Eu": 0.09}, "threshold_shift_V": -1.231, "largest_force_left_eV_per_angstrom": 1.0, "dopants": {"Ba": {"effective_coordination_number": 4.79, "oxygen_bond_angstrom": 2.663, "share_of_its_oxygens_on_Si": 0.41, "share_of_its_oxygens_on_Hf": 0.55}, "Eu": {"effective_coordination_number": 5.13, "oxygen_bond_angstrom": 2.279, "share_of_its_oxygens_on_Si": 0.36, "share_of_its_oxygens_on_Hf": 0.55}}, "Si_O_Si_bridges": 45, "oxygens_on_one_Si": 6, "O_O_bonds": 0}, "HSE06_on_that_structure": {"slab_gap_eV": 5.011}, "structure_from_the_learned_potentials": {"cell_angstrom": [10.5, 10.5, 30.0], "elements": "O Si Si O O Si Si O O Si O O Si O O O O O Si O O O O O O O O O Si O O Si O O O Si Si O O O Si O O O Si O O Si O O Si Si Si O Si O O O O Si O O Si Si Si O Si Si O O O O Hf Hf O Hf Hf O O O Hf Hf O O O O O O O O O O Hf O O O Hf Hf Hf O O O O O O Hf O Hf O O O O O O O O O Hf Hf Hf O O O Hf O O O Hf O O Hf Hf Hf O O Hf O O Hf O O Hf O Hf Ba Ba O Ba Ba O O O O O Eu O O Ba O Ba Eu", "tags": "10001011111010010011000010101010111011110000100001011100011010100010011012111211221212221212222112122111222112121122222121111112121121222211112211111111111111111", "positions_angstrom": [[10.217, 0.029, 10.223], [2.773, 7.508, 6.283], [5.548, 6.995, 7.087], [3.584, 1.217, 8.028], [2.511, 2.304, 10.186], [3.217, 6.475, 8.793], [10.418, 5.106, 10.771], [2.707, 2.18, 15.176], [3.722, 10.485, 10.402], [4.233, 10.156, 11.906], [8.23, 2.376, 9.662], [2.497, 7.604, 7.882], [3.544, 1.98, 13.818], [8.548, 8.969, 6.125], [0.393, 4.509, 6.861], [10.486, 9.066, 12.394], [6.854, 7.806, 7.599], [10.115, 5.268, 9.224], [3.73, 1.386, 9.604], [4.074, 8.598, 12.147], [9.142, 8.653, 8.695], [6.147, 5.694, 6.325], [2.276, 0.732, 5.895], [8.913, 0.657, 7.662], [1.381, 4.511, 11.165], [10.33, 0.14, 5.517], [3.472, 0.525, 13.036], [8.212, 4.478, 7.568], [9.97, 0.066, 11.869], [4.796, 1.503, 5.745], [9.257, 4.174, 11.383], [2.027, 4.667, 6.815], [3.186, 6.803, 10.356], [8.322, 10.44, 12.13], [5.135, 2.137, 9.996], [0.05, 9.358, 9.115], [5.372, 3.736, 9.774], [5.098, 2.307, 14.081], [5.848, 10.476, 12.015], [1.889, 7.321, 12.397], [6.69, 4.342, 7.026], [7.545, 0.778, 5.401], [4.416, 7.71, 6.13], [2.776, 3.269, 6.405], [7.151, 9.769, 11.172], [5.593, 3.934, 8.168], [2.401, 5.958, 5.847], [9.656, 5.201, 7.677], [9.346, 6.672, 7.066], [0.01, 1.294, 12.667], [8.824, 0.057, 6.13], [2.734, 3.583, 11.157], [0.605, 7.84, 11.555], [0.884, 8.278, 10.023], [1.202, 10.078, 6.223], [2.55, 5.073, 8.303], [4.798, 6.534, 8.447], [10.135, 6.521, 11.53], [4.051, 4.347, 10.52], [6.364, 1.635, 6.158], [6.707, 4.276, 10.552], [6.475, 1.238, 7.741], [7.95, 3.259, 11.006], [3.366, 1.736, 6.512], [7.773, 1.135, 8.724], [0.888, 9.844, 7.813], [3.466, 7.108, 11.926], [8.456, 7.984, 7.391], [6.737, 3.186, 5.913], [4.259, 6.126, 12.879], [7.274, 10.459, 9.727], [1.851, 8.677, 5.629], [4.649, 3.76, 20.365], [4.59, 2.156, 24.173], [6.204, 9.754, 20.979], [8.197, 2.38, 20.583], [10.333, 7.444, 18.798], [2.838, 1.007, 24.597], [10.08, 5.879, 15.001], [7.012, 6.138, 15.312], [2.836, 10.073, 23.07], [6.342, 10.072, 23.068], [8.015, 3.635, 19.146], [4.589, 3.409, 22.591], [2.852, 4.622, 20.934], [6.341, 8.699, 24.538], [9.84, 8.698, 24.549], [8.1, 8.661, 22.586], [8.861, 8.894, 18.408], [2.837, 6.26, 24.598], [5.026, 1.198, 18.088], [4.589, 0.684, 22.782], [9.837, 4.818, 23.074], [8.089, 5.937, 22.778], [6.34, 1.007, 24.596], [4.683, 9.291, 19.048], [8.053, 5.613, 19.988], [4.589, 7.406, 24.17], [2.582, 5.51, 18.227], [1.081, 8.66, 22.586], [8.092, 3.411, 22.589], [9.218, 7.246, 20.466], [8.692, 3.446, 15.75], [6.081, 2.214, 20.664], [1.088, 0.688, 22.781], [2.836, 4.82, 23.076], [4.588, 5.934, 22.783], [1.159, 0.23, 20.264], [3.58, 7.077, 19.309], [6.341, 3.448, 24.544], [3.004, 10.184, 20.948], [8.091, 0.687, 22.778], [3.576, 8.812, 16.462], [9.612, 4.548, 20.974], [1.088, 3.409, 22.594], [2.835, 8.7, 24.538], [6.339, 6.259, 24.596], [8.091, 2.154, 24.171], [6.339, 4.82, 23.073], [8.626, 5.362, 16.133], [4.59, 8.659, 22.586], [1.489, 7.373, 17.522], [0.854, 5.734, 19.396], [4.866, 0.702, 19.979], [1.672, 3.598, 18.422], [9.86, 10.042, 21.025], [1.061, 8.868, 19.515], [8.091, 7.406, 24.169], [2.026, 0.364, 18.342], [9.835, 3.446, 24.548], [8.181, 9.152, 20.282], [2.791, 8.869, 18.227], [1.086, 7.407, 24.17], [6.706, 7.38, 19.915], [9.836, 6.255, 24.598], [9.839, 10.068, 23.071], [9.839, 1.003, 24.599], [1.087, 5.935, 22.782], [4.954, 7.982, 20.522], [7.966, 0.668, 19.642], [3.427, 2.133, 20.044], [0.97, 3.886, 20.321], [2.839, 3.449, 24.549], [1.088, 2.153, 24.176], [7.26, 6.286, 12.635], [4.851, 4.741, 15.148], [2.794, 5.35, 16.286], [8.681, 1.363, 17.312], [0.307, 3.344, 14.129], [7.077, 8.214, 11.248], [7.363, 0.195, 15.516], [4.302, 4.298, 18.456], [6.307, 4.931, 20.931], [2.938, 3.113, 12.707], [6.928, 1.164, 13.744], [7.58, 2.687, 12.413], [0.009, 2.039, 20.2], [1.841, 7.391, 15.068], [8.782, 6.056, 18.066], [6.182, 8.901, 16.816], [3.15, 2.16, 17.626]]}, "structure_after_r2SCAN": {"cell_angstrom": [10.5, 10.5, 30.0], "elements": "O Si Si O O Si Si O O Si O O Si O O O O O Si O O O O O O O O O Si O O Si O O O Si Si O O O Si O O O Si O O Si O O Si Si Si O Si O O O O Si O O Si Si Si O Si Si O O O O Hf Hf O Hf Hf O O O Hf Hf O O O O O O O O O O Hf O O O Hf Hf Hf O O O O O O Hf O Hf O O O O O O O O O Hf Hf Hf O O O Hf O O O Hf O O Hf Hf Hf O O Hf O O Hf O O Hf O Hf Ba Ba O Ba Ba O O O O O Eu O O Ba O Ba Eu", "tags": "10001011111010010011000010101010111011110000100001011100011010100010011012111211221212221212222112122111222112121122222121111112121121222211112211111111111111111", "positions_angstrom": [[10.231, 0.021, 10.208], [2.773, 7.508, 6.283], [5.548, 6.995, 7.087], [3.584, 1.217, 8.028], [2.54, 2.151, 10.204], [3.217, 6.475, 8.793], [10.423, 5.039, 10.768], [2.204, 1.725, 14.892], [3.853, 10.342, 10.268], [4.327, 10.019, 11.792], [8.229, 2.428, 9.584], [2.497, 7.604, 7.882], [3.296, 1.689, 13.7], [8.548, 8.969, 6.125], [0.393, 4.509, 6.861], [10.415, 8.999, 12.35], [6.854, 7.806, 7.599], [10.115, 5.268, 9.224], [3.788, 1.3, 9.598], [4.326, 8.435, 12.005], [9.142, 8.653, 8.695], [6.147, 5.694, 6.325], [2.276, 0.732, 5.895], [8.913, 0.657, 7.662], [1.36, 4.378, 11.116], [10.33, 0.14, 5.517], [3.4, 0.306, 12.838], [8.212, 4.478, 7.568], [9.99, 0.042, 11.854], [4.796, 1.503, 5.745], [9.218, 4.156, 11.366], [2.027, 4.667, 6.815], [3.108, 6.734, 10.356], [8.374, 10.532, 12.167], [5.167, 2.099, 9.98], [0.05, 9.358, 9.115], [5.35, 3.705, 9.765], [4.762, 2.086, 14.273], [5.874, 10.475, 11.985], [1.964, 7.5, 12.42], [6.69, 4.342, 7.026], [7.545, 0.778, 5.401], [4.416, 7.71, 6.13], [2.776, 3.269, 6.405], [7.228, 9.8, 11.239], [5.593, 3.934, 8.168], [2.401, 5.958, 5.847], [9.656, 5.201, 7.677], [9.346, 6.672, 7.066], [0.193, 1.212, 12.601], [8.824, 0.057, 6.13], [2.707, 3.46, 11.14], [0.655, 7.841, 11.516], [0.893, 8.256, 9.982], [1.202, 10.078, 6.223], [2.55, 5.073, 8.303], [4.798, 6.534, 8.447], [10.304, 6.443, 11.584], [4.003, 4.261, 10.497], [6.364, 1.635, 6.158], [6.679, 4.303, 10.504], [6.475, 1.238, 7.741], [7.906, 3.262, 10.955], [3.366, 1.736, 6.512], [7.773, 1.135, 8.724], [0.888, 9.844, 7.813], [3.464, 7.066, 11.909], [8.456, 7.984, 7.391], [6.737, 3.186, 5.913], [4.151, 5.967, 12.801], [7.33, 10.477, 9.762], [1.851, 8.677, 5.629], [3.58, 3.117, 19.916], [3.524, 1.484, 23.688], [5.163, 9.096, 20.52], [7.056, 1.712, 20.077], [9.32, 6.789, 18.458], [1.773, 0.336, 24.113], [9.054, 5.356, 14.71], [6.258, 5.343, 15.114], [1.771, 9.401, 22.585], [5.276, 9.4, 22.584], [6.92, 3.048, 18.713], [3.524, 2.737, 22.107], [1.797, 3.951, 20.472], [5.276, 8.027, 24.054], [8.774, 8.026, 24.065], [7.035, 7.989, 22.102], [7.894, 8.238, 17.994], [1.772, 5.588, 24.114], [4.007, 0.436, 17.732], [3.524, 0.012, 22.298], [8.771, 4.146, 22.59], [7.023, 5.265, 22.294], [5.275, 0.335, 24.112], [3.6, 8.624, 18.678], [7.01, 4.985, 19.608], [3.523, 6.734, 23.685], [1.493, 4.882, 17.774], [0.016, 7.988, 22.102], [7.026, 2.739, 22.105], [8.18, 6.622, 20.084], [8.068, 2.641, 15.419], [5.01, 1.556, 20.224], [0.023, 0.016, 22.296], [1.77, 4.148, 22.592], [3.522, 5.262, 22.299], [0.1, -0.414, 19.889], [2.559, 6.397, 18.862], [5.275, 2.776, 24.06], [1.953, 9.552, 20.498], [7.026, 0.015, 22.293], [2.462, 8.269, 16.085], [8.58, 3.903, 20.511], [0.022, 2.737, 22.109], [1.769, 8.028, 24.053], [5.274, 5.587, 24.112], [7.026, 1.482, 23.687], [5.274, 4.149, 22.589], [7.794, 4.568, 15.917], [3.525, 7.987, 22.102], [0.451, 6.748, 17.159], [-0.146, 5.099, 19.009], [3.778, 0.018, 19.635], [0.574, 2.982, 17.941], [8.782, 9.414, 20.556], [0.03, 8.243, 19.123], [7.025, 6.734, 23.685], [0.907, -0.26, 17.929], [8.769, 2.774, 24.063], [7.126, 8.495, 19.834], [1.741, 8.24, 17.86], [0.02, 6.736, 23.686], [5.696, 6.74, 19.461], [8.77, 5.583, 24.114], [8.774, 9.396, 22.587], [8.773, 0.331, 24.114], [0.021, 5.263, 22.298], [3.927, 7.269, 20.068], [6.921, 0.014, 19.106], [2.399, 1.489, 19.604], [-0.088, 3.237, 19.866], [1.773, 2.777, 24.064], [0.023, 1.482, 23.691], [7.019, 6.207, 12.72], [3.98, 4.501, 14.988], [1.604, 4.784, 15.802], [8.528, 0.428, 17.12], [-0.004, 3.151, 14.084], [7.235, 8.241, 11.335], [6.957, -0.295, 15.353], [3.217, 3.66, 17.992], [5.215, 4.293, 20.467], [2.893, 2.983, 12.685], [6.773, 1.281, 13.968], [7.468, 2.6, 12.294], [-1.011, 1.379, 19.698], [0.616, 7.026, 14.735], [7.86, 5.377, 17.758], [5.171, 8.932, 16.458], [2.188, 1.543, 17.172]]}, "run_times": ["melt and quench of 2 cells with the learned potential PET-MAD, 64 runs (161 atoms): 1,944 to 5,264 s each on 4 vCPUs (AMD EPYC, Intel Xeon).", "r²SCAN relaxation in VASP, 128 runs (161 atoms): 1,142 to 6,429 s each on 16 vCPUs (AMD EPYC, Intel Xeon).", "HSE06 single point in VASP, 4 runs (161 atoms): 1,401 to 2,580 s each on 16 vCPUs (AMD EPYC)."]}